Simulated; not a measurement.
{"formula": "CaO", "space_group": "Fm-3m", "property": "sound speeds, the Debye temperature, and rough estimates of the thermal conductivity", "method": {"name": "Christoffel's equation for sound, starting from the crystal as relaxed in PBE+D3", "program": "dft", "run_in": "PBE+D3", "by_quantity": ["Debye temperature, longitudinal speed of sound, transverse speed of sound: PBE+D3, from the elastic constants"], "in_general": "The elastic constants, from strained cells in the ground state's own method, give the speeds and the Debye temperature. Cahill's model gives the conductivity of a glass, and Slack's formula a rough one for the crystal, with no scattering calculated and the anharmonicity guessed from Poisson's ratio. In our test on 51 measured crystals, with r²SCAN's elastic constants, Slack's was typically off by a factor of 2.6, either way. The ground state's own program gives the stresses. Our own scripts fit the elastic constants to them, and apply the published formulas."}, "values": {"longitudinal_sound_speed_of_a_polycrystal_in_km/s": 8.01, "shear_sound_speed_of_a_polycrystal_in_km/s": 4.83, "Debye_mean_of_the_sound_speeds_in_km/s": 5.34, "highest_sound_speed_in_any_direction_in_km/s": 8.15, "lowest_sound_speed_in_any_direction_in_km/s": 4.72, "acoustic_impedance_of_a_polycrystal_in_MRayl": 27.3, "Debye_temperature_from_the_elastic_constants_in_K": 665, "least_lattice_thermal_conductivity_at_300_K_by_Cahill's_model_in_W/(m_K)": 1.32, "lattice_thermal_conductivity_at_300_K_by_Slack's_formula_in_W/(m_K)": 75.0}, "structure": {"cell": {"a": 4.783}, "sites": [["Ca", "4a", 0, 0, 0], ["O", "4b", 0.5, 0.5, 0.5]], "relaxed_in": "PBE+D3", "starting_structure": "a measured one from the Crystallography Open Database"}, "notes_on_the_results": {"notes": ["Sound, from the elastic constants by the DFT code's PBE+D3: in a polycrystal 8.01 km/s lengthwise and 4.83 in shear, from a bulk modulus of 113 GPa, a shear modulus of 79.5 GPa and a density of 3.40 g/cm³. Its acoustic impedance is 27.3 MRayl.", "The three waves' speeds in km/s are 8.15, 4.72 and 4.72 along a. Over all directions they range from 4.72 to 8.15.", "Debye temperature: 665 K, from a mean speed of 5.34 km/s, which is over the single crystal's directions and weights the slowest waves most.", "Cahill's model gives 1.32 W/(m K) at 300 K for the conductivity that its lattice would have as a glass, which is roughly the least that it could have.", "Slack's formula gives 75 W/(m K) at 300 K, for 2 atoms in the primitive cell and a Grüneisen parameter of 1.34, which is only guessed from Poisson's ratio, 0.21. No scattering of phonons was calculated."]}, "run_times": {"this_calculation": ["PBE+D3 relaxation in a fixed cell for the elastic constants, 2 runs (2 atoms, 9×9×9 k-mesh, 1 step): 1 s each on 4 vCPUs (Intel Xeon)."]}}